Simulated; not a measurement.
{"formula": "Li2CuAsO4", "space_group": "Pmn2_1", "property": "spin–orbit splittings at the band edges", "method": {"name": "r²SCAN with spin–orbit coupling", "program": "dft", "known_error": "In our tests on 11 semiconductors with no atom heavier than tellurium, r²SCAN's split-off energies were typically 5% under the measured ones (in Carrier and Wei, arXiv:cond-mat/0403409), while its gaps are usually too narrow, and its spin splittings have had only one test against measurement (Sakano et al., arXiv:1205.3005)."}, "notes": ["The bands, and so the gap, were made self-consistent with spin–orbit coupling, with no atom moved.", "Coordinates of k are in the reciprocal axes of the conventional cell.", "The remaining notes are on the crystal's structure and ground state.", "r²SCAN binds monovalent Cu in oxides too weakly against divalent Cu and the metal, by about 0.1 eV for each Cu atom in our test against measurement. So it makes Cu₂O unstable against CuO and Cu, though the real one is stable.", "r²SCAN puts Cu's and Ag's filled d levels too high, so such a compound's gap is typically 0.8 to 1.5 eV too narrow, and can close."], "values": {"r²SCAN_gap_without_the_coupling_eV": 0.98, "r²SCAN_gap_with_the_coupling_eV": 0.95, "valence_top_at": "zone-boundary point k = (0.5, 0.5, 0.5)", "conduction_bottom_at": "Γ", "valence_spin_splitting_meV": 0, "valence_spin_splitting_coefficient_α_eV_Å": "under 0.05", "conduction_spin_splitting_meV": 0, "conduction_spin_splitting_coefficient_α_eV_Å": "under 0.05"}, "structure": {"cell": {"a": 6.363, "b": 5.374, "c": 5.088}, "sites": [["Li", "4b", 0.2498, 0.172, 0], ["Cu", "2a", 0, 0.2925, 0.4942], ["As", "2a", 0, 0.6728, 0.0066], ["O", "2a", 0, 0.3715, 0.9073], ["O", "2a", 0, 0.6904, 0.3383], ["O", "4b", 0.2149, 0.8241, 0.8855]], "relaxed_in": "r²SCAN", "starting_structure": "a calculated one from the Alexandria database"}, "ground_state": {"method": "r²SCAN", "program": "dft", "energy_above_hull_meV_per_atom": 52, "magnetic_order": "none"}, "notes_on_the_results": {"notes": ["Without the coupling, neither edge is a threefold level that lies clear of the other bands, so no split-off energy is given.", "Spins at the valence edge: the band's two branches lie within 1 meV of each other. Near the zone-boundary point k = (0.5, 0.5, 0.5) they have no splitting that is linear in k, or one with a coefficient under 0.05 eV Å. The fit gives about 0.032, which is too small to be resolved here.", "Spins at the conduction edge: the band's two branches lie within 1 meV of each other. Near Γ they have no splitting that is linear in k, or one with a coefficient under 0.05 eV Å. The fit gives about 0.034, which is too small to be resolved here."]}, "run_times": {"this_property": ["r²SCAN+SOC single point with band energies (16 atoms, 96 k-points, with a search for the band edges over many further k-points): 33 s on 16 vCPUs (Intel Xeon)."]}}